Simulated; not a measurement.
{"formula": "MnFeGe", "space_group": "Pnma", "property": "relaxed structure and formation energy", "method": {"name": "r²SCAN", "program": "dft", "known_error": "On magnetic metals in our tests, it missed measured formation enthalpies by 0.08 eV per atom and volumes by 2% on average. Its competing phases and elements may have used one too. Put on one zero, their energies agreed within 0.13 meV per atom in nine of ten, but about one magnetic run in fifty ended in another state."}, "notes": ["A learned potential took the relaxation's first steps, and DFT finished it. No distortion of lower symmetry was looked for, except any that an order of spins or orbitals brings, so the crystal may be unstable against one.", "The hull is built from a list of measured and predicted phases of these elements, in the same method. Most of those were relaxed by a learned potential and then loosely by DFT, which in a few left the potential's cell as it was.", "In our tests the cohesive energies of 22 transition metals missed by 0.4 eV per atom on average, and a compound carries its elements' errors in proportion.", "The states at the Fermi level are averaged over about 0.1 eV.", "The formation energy is relative to antiferromagnetic δ-Mn (lower in r²SCAN than its usual form), ferromagnetic bcc Fe and diamond Ge.", "r²SCAN puts the magnetic metals Cr, Fe and Co too low in energy beside many of their compounds, so one that has been made can seem unstable, most of all where that element is among its competing phases. In our tests, the formation energies of CoSb, Co₂P, Zr₂Co, HfCo₂, FeGe, FeSi and Cr₃Si lay about 0.1 to 0.2 eV per atom above measured ones, but those of Pt's alloys with Cr or Fe (CrPt₃, FePt, FePt₃ and Fe₃Pt) lay about as far below.", "r²SCAN can give a metal moments that are too large, or that the real one lacks, and can choose the wrong order.", "r²SCAN's large moments on Mn made several metals' volumes over 5% too large in our tests."], "values": {"formation_energy_eV_per_atom": -0.083, "energy_above_hull_meV_per_atom": 75, "cohesive_energy_eV_per_atom": 4.01, "band_gap_eV": 0.0, "states_at_fermi_level_per_eV_per_atom": 0.48, "unenhanced_sommerfeld_coefficient_mJ_per_K2_per_mol_of_atoms": 1.14, "density_g_per_cm3": 7.85, "volume_Å3_per_atom": 12.94, "magnetic_order": "ferromagnetic", "kind_of_order_is_decided_in_this_method": true, "net_moment_μB_per_formula_unit": 5.38, "dimensions_of_bonding": 3, "is_polar": false, "nearest_neighbours_Å": {"Mn–Ge": 2.53, "Fe–Ge": 2.57}, "neighbours": {"Mn": "5 Ge (2 at 2.53, 2 at 2.54 and 1 at 2.66 Å), 5 Fe (2 at 2.61, 1 at 2.69 and 2 at 2.77 Å) and 2 Mn at 2.75 Å [cuboctahedron]", "Fe": "5 Ge (2 at 2.57, 2 at 2.58 and 1 at 2.70 Å), 2 Fe at 2.60 Å and 5 Mn (2 at 2.61, 1 at 2.69 and 2 at 2.77 Å) [cuboctahedron]", "Ge": "5 Mn (2 at 2.53, 2 at 2.54 and 1 at 2.66 Å) and 5 Fe (2 at 2.57, 2 at 2.58 and 1 at 2.70 Å)"}, "shortest_distances_of_other_pairs_Å": {"Ge–Ge": 3.07}, "lowest_mixture_of_other_formulas": [{"formula": "Mn4FeGe3", "space_group": "P-31m", "share_of_atoms": 0.667, "formation_energy_eV_per_atom": -0.181, "structure_is_from": "the Materials Project"}, {"formula": "Fe3Ge", "space_group": "Pm-3m", "share_of_atoms": 0.333, "formation_energy_eV_per_atom": -0.075, "structure_is_from": "the Materials Project"}], "energy_above_that_mixture_meV_per_atom": 63}, "structure": {"cell": {"a": 5.175, "b": 3.803, "c": 7.889}, "sites": [["Mn", "4c", 0.1562, 0.25, 0.0735], ["Fe", "4c", 0.0997, 0.25, 0.7343], ["Ge", "4c", 0.1686, 0.25, 0.3949]], "relaxed_in": "r²SCAN", "before_relaxation": {"source": "a calculated one from the Alexandria database", "space_group": "Pnma", "cell": {"a": 5.147, "b": 3.839, "c": 7.699}, "sites": [["Mn", "4c", 0.1574, 0.25, 0.0701], ["Fe", "4c", 0.0951, 0.25, 0.731], ["Ge", "4c", 0.1724, 0.25, 0.3942]]}}, "notes_on_the_results": {"notes": ["The crystal lies 75 meV per atom above another structure of this formula, one built by analogy with a form of MnNiGe, in space group Pnma too but with its atoms arranged differently. That structure has a formation energy of −0.157 eV per atom and 13.3 Å³ per atom, and is listed with 12 atoms in its primitive cell. On its own mesh of k-points, that structure's gap is zero in r²SCAN."]}, "run_times": {"relaxation_and_ground_state": ["The learned potential PET-OMat, first guess at the structure, which DFT may not use (12 atoms): 10 s on 4 vCPUs (AMD EPYC).", "r²SCAN single point (12 atoms, 60 k-points, spin-polarised): 14 s on 4 vCPUs (AMD EPYC).", "r²SCAN single point, 19 runs (spin-polarised): from 11 s (12 atoms, 288 k-points, light settings) to 31 s (48 atoms, 72 k-points, light settings) on 16 vCPUs (AMD EPYC), summing to 5.4 min.", "r²SCAN relaxation, 7 runs (spin-polarised): from 28 s (12 atoms, 240 k-points, 7 steps) to 3.1 min (48 atoms, 72 k-points, 9 steps) on 16 vCPUs (AMD EPYC), summing to 8.1 min.", "r²SCAN single point with band energies (12 atoms, 560 k-points, bands at 250 k-points, spin-polarised): 38 s on 16 vCPUs (AMD EPYC).", "Together these used 3.8 vCPU-hours."]}}